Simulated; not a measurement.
{"material": "amorphous SiO₂/largely crystalline HfO₂ with an oxide layer of 50% Nb and 50% Sc, at 10.9×10¹⁴ cations/cm²", "family": "thinner and thicker dipole layers between amorphous silica and largely crystalline hafnia", "design": {"dopant": "Nb", "codopant": "Sc", "share": 50, "cations": 12}, "added_cations_1e14_per_cm2": {"Nb": 5.44, "Sc": 5.44}, "method": "Learned potentials made this structure. NEP89 quenched the two films, and PET-MAD relaxed them, and then, with every mass set to 25 u, melted the middle of the stack at 5000 K, held it at 3200 K for 4.5 ps, cooled it to 1400 K in 9 ps and then to 100 K, and relaxed it. r²SCAN at 500 eV (PAW, Γ point, dipole correction) then relaxed it for up to 12 steps, towards 0.12 eV/Å. Atoms tagged 0 stayed where the potentials put them, and those tagged 2 moved as one body. The undoped stacks' and crystalline oxides' values were calculated beforehand in the DFT code, with the same PAW files. A threshold shift is the vacuum step of a blank, which is the same stack with a layer of HfO₂, less this stack's. The blank's layer has as many cations as this one. What HSE06 adds to the blank is taken from a blank with eight. No cell was tested for whether bonds still join the silica to the hafnia.", "check_against_measurements": "At this dose the method failed its check. With La, Al and Y, mean shifts from the blank were 0.37 V off, where predicting no shift gives 0.29, though the three came out in the measured order. From the stack with no layer, which wasn't the check's zero, they were 0.20 V off. The measured values were interpolated or scaled from other doses, and the other elements and quantities are unchecked at this one. No measured shift was compared for Nb. Measured with Sc alone, in other stacks: −0.05 V for a whole film of its oxide, with fixed charge taken out (Adachi et al., ECS Transactions 11(4), 157, 2007).", "limits": "There is no silicon channel, gate metal or fixed charge, and the layer was put at the interface by hand. The potentials have no explicit long-range electrostatics. PET-MAD's energies favour large dipoles more than r²SCAN's do, so it probably exaggerates differences between layers. The slab's free faces can set its gap. The melt's height is fixed by an assumed volume for each oxide, which the added thickness mostly repeats.", "note": "This is one small glass. Its step scatters from glass to glass by 0.6 to 1.2 V, depending on the layer, so only the mean of many is a prediction. A state's shares are as the DFT code divides it among the atoms, and another division would give other shares.", "zero_of_the_shifts": "The blank only adds HfO₂ to HfO₂, which should shift nothing, yet its vacuum step lies 0.41 ± 0.05 V from that of the stack with no layer, for an unknown cause. So the zero of these shifts is unsure by about that much, and those from the blank were mostly more negative than the measured ones. This layer's mean shift is negative from the blank and positive from the stack with no layer, so the calculation doesn't show which way it moves a threshold.", "threshold_shift_of_all_cells_V": {"mean": -0.199, "standard_error": 0.065, "cells": 128, "mean_from_the_stack_with_no_layer": 0.211}, "r2SCAN": {"vacuum_step_hafnia_less_silica_eV": -1.262, "slab_gap_eV": 3.257, "highest_filled_state_shares": {"O": 0.95, "Si": 0.0, "Hf": 0.05, "Nb": 0.0, "Sc": 0.0}, "lowest_empty_state_shares": {"O": 0.32, "Si": 0.0, "Hf": 0.02, "Nb": 0.65, "Sc": 0.02}, "threshold_shift_V": -1.017, "largest_force_left_eV_per_angstrom": 0.092, "dopants": {"Nb": {"effective_coordination_number": 4.61, "oxygen_bond_angstrom": 1.916, "share_of_its_oxygens_on_Si": 0.28, "share_of_its_oxygens_on_Hf": 0.36}, "Sc": {"effective_coordination_number": 4.93, "oxygen_bond_angstrom": 2.073, "share_of_its_oxygens_on_Si": 0.21, "share_of_its_oxygens_on_Hf": 0.66}}, "Si_O_Si_bridges": 41, "oxygens_on_one_Si": 14, "O_O_bonds": 0}, "structure_from_the_learned_potentials": {"cell_angstrom": [10.5, 10.5, 31.0], "elements": "O O O Si O O Si O O Si Si Si O O Si Si O Si O Si O Si Si Si O O Si O Si O O O Si Si O O Si O O Si O O Si O O O O O O O O O O Si O Si Si O O Si O O O O O O O O Si O O O O Hf Hf O O O O O O O O Hf Hf O O Hf O O O Hf O O O O Hf Hf O O O O Hf O Hf O O O Hf O Hf Hf O O O O O Hf Hf Hf O O O Hf Hf O O Hf O Hf O O O Hf O Hf O O O O Hf O Hf O Nb O O Nb O O O Sc O Sc Nb O O O Sc Sc O O O O O O Sc Nb O O O O O O Nb O Sc O Nb O", "tags": "011011110011110001000010000011011101011110111101000011001110011110001010212112212221211212111111112222111222212212111221122122111222221121122211111111111111111111111111111111111111", "positions_angstrom": [[9.99, 1.163, 5.523], [6.672, 1.057, 11.224], [3.217, 1.039, 14.474], [6.334, 0.602, 7.313], [10.287, 8.273, 9.451], [5.473, 4.066, 14.986], [6.376, 2.74, 15.14], [0.675, 9.179, 11.592], [8.33, 4.993, 8.016], [7.31, 4.896, 9.28], [10.398, 1.714, 9.409], [4.531, 8.429, 10.144], [8.691, 9.964, 10.807], [6.899, 6.316, 9.96], [10.016, 8.405, 7.904], [2.273, 7.023, 7.133], [2.165, 5.665, 6.235], [7.089, 7.433, 11.129], [5.89, 4.426, 8.599], [10.462, 2.546, 6.312], [2.137, 4.033, 8.305], [7.879, 7.685, 6.09], [3.6, 5.754, 11.717], [8.198, 4.75, 6.399], [9.816, 9.944, 7.403], [5.176, 10.099, 6.761], [4.969, 8.501, 6.983], [7.59, 0.715, 6.295], [5.901, 1.132, 12.669], [6.067, 8.694, 10.751], [8.616, 7.689, 7.528], [9.801, 2.282, 17.492], [10.015, 4.291, 10.816], [9.746, 8.752, 10.882], [2.608, 6.528, 8.658], [6.838, 2.154, 13.628], [9.007, 10.452, 6.078], [0.256, 2.887, 10.449], [3.0, 4.783, 10.585], [7.696, 0.502, 10.084], [2.18, 0.801, 12.069], [3.49, 7.952, 6.539], [9.708, 8.961, 18.834], [8.713, 7.609, 11.404], [8.785, 1.579, 9.588], [4.5, 1.957, 12.439], [8.546, 9.016, 5.326], [7.714, 4.913, 13.754], [6.987, 0.029, 8.678], [0.841, 7.789, 7.182], [8.214, 6.169, 5.556], [1.482, 3.083, 5.952], [4.024, 7.141, 10.999], [2.994, 1.819, 13.038], [6.249, 7.796, 6.245], [5.566, 3.624, 7.201], [1.99, 5.196, 9.407], [6.543, 6.962, 12.544], [0.95, 0.49, 9.749], [2.477, 4.132, 6.72], [10.492, 2.224, 7.895], [4.833, 5.016, 12.449], [4.374, 0.866, 17.959], [3.245, 9.511, 10.37], [2.438, 5.897, 12.842], [5.664, 2.043, 7.513], [4.088, 3.887, 6.572], [4.992, 8.235, 8.572], [1.817, 10.209, 10.925], [6.736, 4.058, 6.152], [0.463, 5.373, 9.996], [9.41, 3.754, 5.969], [3.588, 0.435, 23.66], [8.705, 0.406, 21.487], [2.176, 5.692, 24.145], [0.628, 6.738, 14.488], [7.452, 9.406, 22.052], [8.797, 2.193, 25.624], [8.799, 9.189, 25.626], [5.289, 7.728, 21.509], [1.061, 0.442, 23.86], [6.312, 3.944, 23.86], [0.739, 9.193, 25.671], [6.639, 8.488, 20.377], [10.092, 0.442, 25.252], [3.05, 8.312, 14.223], [0.044, 7.785, 19.741], [2.177, 9.192, 24.145], [7.891, 5.604, 17.094], [8.798, 5.694, 25.627], [10.278, 1.475, 20.666], [8.781, 4.141, 21.603], [2.791, 6.766, 19.351], [4.39, 6.605, 17.191], [3.851, 8.978, 19.698], [3.252, 2.987, 16.813], [3.413, 7.552, 21.313], [8.574, 6.301, 18.897], [8.84, 7.436, 23.667], [3.547, 9.19, 25.618], [8.84, 0.438, 23.669], [0.738, 2.193, 25.673], [3.356, 3.862, 21.412], [2.354, 9.126, 21.992], [3.445, 8.192, 17.874], [6.313, 0.444, 23.859], [3.587, 3.939, 23.662], [1.059, 3.942, 23.857], [4.84, 7.442, 25.246], [2.432, 5.724, 21.851], [7.428, 9.193, 24.152], [2.175, 2.193, 24.144], [2.21, 0.708, 19.782], [5.986, 2.192, 25.673], [7.554, 5.421, 22.146], [4.992, 4.784, 20.893], [7.982, 4.374, 19.717], [4.84, 0.441, 25.245], [10.092, 3.942, 25.251], [9.261, 4.104, 16.821], [5.222, 4.237, 18.138], [1.062, 7.441, 23.859], [6.313, 7.444, 23.861], [6.077, 3.597, 19.728], [4.84, 3.942, 25.246], [5.987, 5.692, 25.674], [5.674, 1.497, 15.965], [3.45, 4.788, 17.661], [10.267, 5.174, 18.332], [7.427, 2.193, 24.151], [3.545, 2.19, 25.615], [3.547, 5.693, 25.616], [0.74, 5.691, 25.671], [10.092, 7.441, 25.251], [4.698, 2.278, 20.629], [9.826, 7.603, 21.796], [3.589, 7.438, 23.66], [7.821, 2.256, 21.866], [6.883, 1.99, 18.532], [8.837, 3.94, 23.669], [7.428, 5.693, 24.153], [5.987, 9.194, 25.673], [4.184, 0.507, 19.844], [10.275, 5.575, 21.308], [9.95, 0.65, 16.093], [5.737, 9.092, 16.851], [6.597, 7.094, 18.901], [3.189, 1.208, 16.345], [9.737, 1.573, 14.586], [2.423, 4.129, 19.44], [2.21, 3.193, 13.443], [0.602, 1.451, 18.821], [8.606, 9.777, 19.74], [6.375, 7.11, 16.922], [1.507, 8.17, 15.226], [2.454, 5.093, 15.679], [0.088, 10.12, 18.152], [2.207, 2.244, 22.058], [8.967, 3.385, 13.755], [1.153, 5.721, 19.772], [0.231, 9.611, 15.282], [10.25, 9.557, 21.898], [8.909, 8.007, 17.809], [5.759, 7.127, 14.958], [7.839, 3.114, 15.739], [8.395, 4.276, 10.4], [4.82, 9.065, 14.826], [1.494, 4.91, 14.169], [8.145, 0.198, 16.68], [1.726, 7.6, 16.997], [6.098, 10.221, 19.42], [10.291, 4.228, 15.129], [10.141, 4.367, 12.436], [5.641, 10.254, 13.469], [6.052, 5.624, 13.795], [1.375, 1.177, 16.707], [1.368, 0.434, 21.619], [3.242, 9.647, 16.391], [6.482, 0.502, 17.564], [8.263, 7.302, 20.711]]}, "structure_after_r2SCAN": {"cell_angstrom": [10.5, 10.5, 31.0], "elements": "O O O Si O O Si O O Si Si Si O O Si Si O Si O Si O Si Si Si O O Si O Si O O O Si Si O O Si O O Si O O Si O O O O O O O O O O Si O Si Si O O Si O O O O O O O O Si O O O O Hf Hf O O O O O O O O Hf Hf O O Hf O O O Hf O O O O Hf Hf O O O O Hf O Hf O O O Hf O Hf Hf O O O O O Hf Hf Hf O O O Hf Hf O O Hf O Hf O O O Hf O Hf O O O O Hf O Hf O Nb O O Nb O O O Sc O Sc Nb O O O Sc Sc O O O O O O Sc Nb O O O O O O Nb O Sc O Nb O", "tags": "011011110011110001000010000011011101011110111101000011001110011110001010212112212221211212111111112222111222212212111221122122111222221121122211111111111111111111111111111111111111", "positions_angstrom": [[9.99, 1.163, 5.523], [6.678, 1.062, 11.178], [3.268, 1.044, 14.41], [6.334, 0.602, 7.313], [10.287, 8.273, 9.448], [5.47, 4.033, 14.924], [6.384, 2.717, 15.085], [0.68, 9.168, 11.585], [8.33, 4.993, 8.016], [7.31, 4.896, 9.28], [10.411, 1.709, 9.404], [4.534, 8.416, 10.138], [8.702, 9.962, 10.803], [6.906, 6.316, 9.956], [10.016, 8.405, 7.904], [2.273, 7.023, 7.133], [2.165, 5.665, 6.235], [7.089, 7.438, 11.12], [5.89, 4.426, 8.599], [10.462, 2.546, 6.312], [2.137, 4.033, 8.305], [7.879, 7.685, 6.09], [3.649, 5.713, 11.673], [8.198, 4.75, 6.399], [9.816, 9.944, 7.403], [5.176, 10.099, 6.761], [4.969, 8.501, 6.983], [7.59, 0.715, 6.295], [5.896, 1.118, 12.609], [6.065, 8.696, 10.739], [8.616, 7.689, 7.528], [9.799, 2.237, 17.368], [10.025, 4.291, 10.794], [9.75, 8.745, 10.881], [2.608, 6.528, 8.658], [6.824, 2.128, 13.576], [9.007, 10.452, 6.078], [0.27, 2.887, 10.435], [2.99, 4.756, 10.568], [7.712, 0.495, 10.068], [2.17, 0.787, 12.039], [3.49, 7.952, 6.539], [9.788, 8.931, 18.791], [8.714, 7.608, 11.396], [8.8, 1.576, 9.586], [4.5, 1.934, 12.346], [8.546, 9.016, 5.326], [7.728, 4.876, 13.66], [6.987, 0.029, 8.678], [0.841, 7.789, 7.182], [8.214, 6.169, 5.556], [1.482, 3.083, 5.952], [4.04, 7.113, 10.968], [3.01, 1.803, 12.978], [6.249, 7.796, 6.245], [5.566, 3.624, 7.201], [1.986, 5.197, 9.4], [6.54, 6.991, 12.535], [0.954, 0.476, 9.729], [2.477, 4.132, 6.72], [10.492, 2.224, 7.895], [4.923, 4.961, 12.319], [4.378, 0.789, 17.868], [3.242, 9.486, 10.359], [2.546, 5.858, 12.849], [5.664, 2.043, 7.513], [4.088, 3.887, 6.572], [4.992, 8.235, 8.572], [1.818, 10.19, 10.904], [6.736, 4.058, 6.152], [0.458, 5.381, 9.973], [9.41, 3.754, 5.969], [3.556, 0.45, 23.519], [8.665, 0.416, 21.347], [2.143, 5.707, 24.004], [0.658, 6.7, 14.39], [7.376, 9.458, 21.93], [8.764, 2.208, 25.483], [8.766, 9.204, 25.484], [5.213, 7.769, 21.31], [1.028, 0.457, 23.718], [6.279, 3.958, 23.719], [0.706, 9.208, 25.53], [6.719, 8.421, 20.304], [10.06, 0.456, 25.111], [3.064, 8.295, 14.094], [0.245, 7.892, 19.744], [2.144, 9.207, 24.004], [7.913, 5.569, 16.998], [8.765, 5.708, 25.486], [10.252, 1.462, 20.53], [8.77, 4.144, 21.486], [2.866, 6.585, 19.141], [4.448, 6.512, 17.1], [3.59, 8.946, 19.532], [3.206, 2.911, 16.838], [3.352, 7.55, 21.128], [8.566, 6.22, 18.832], [8.807, 7.451, 23.526], [3.514, 9.204, 25.477], [8.808, 0.452, 23.527], [0.706, 2.208, 25.531], [3.362, 3.81, 21.296], [2.269, 9.092, 21.866], [3.472, 8.119, 17.717], [6.28, 0.459, 23.718], [3.555, 3.954, 23.52], [1.027, 3.957, 23.716], [4.808, 7.457, 25.105], [2.395, 5.72, 21.691], [7.396, 9.208, 24.011], [2.142, 2.208, 24.003], [2.21, 0.736, 19.679], [5.954, 2.207, 25.532], [7.535, 5.433, 21.991], [5.018, 4.7, 20.801], [7.985, 4.294, 19.591], [4.807, 0.456, 25.104], [10.06, 3.956, 25.11], [9.286, 4.07, 16.737], [5.259, 4.107, 18.079], [1.029, 7.456, 23.717], [6.281, 7.458, 23.72], [6.096, 3.47, 19.682], [4.808, 3.956, 25.104], [5.954, 5.706, 25.532], [5.701, 1.473, 15.918], [3.497, 4.742, 17.636], [10.285, 5.117, 18.245], [7.394, 2.208, 24.01], [3.513, 2.205, 25.474], [3.514, 5.708, 25.475], [0.707, 5.706, 25.53], [10.06, 7.456, 25.11], [4.662, 2.192, 20.553], [9.984, 7.615, 21.707], [3.557, 7.452, 23.519], [7.761, 2.271, 21.715], [6.887, 1.811, 18.534], [8.805, 3.955, 23.527], [7.395, 5.708, 24.012], [5.954, 9.209, 25.532], [4.169, 0.424, 19.742], [10.26, 5.539, 21.148], [9.931, 0.594, 15.994], [5.716, 9.016, 16.767], [6.652, 7.033, 18.818], [3.179, 1.16, 16.278], [9.7, 1.512, 14.48], [2.409, 4.02, 19.381], [2.22, 3.168, 13.366], [0.622, 1.463, 18.703], [8.608, 9.748, 19.624], [6.396, 7.009, 16.833], [1.514, 8.154, 15.098], [2.463, 5.011, 15.642], [0.087, 10.124, 18.062], [2.157, 2.244, 21.94], [8.982, 3.339, 13.689], [1.183, 5.631, 19.668], [0.206, 9.554, 15.187], [10.187, 9.585, 21.83], [9.056, 7.906, 17.793], [5.757, 7.063, 14.89], [7.848, 3.101, 15.661], [8.402, 4.27, 10.394], [4.84, 8.998, 14.707], [1.519, 4.868, 14.12], [8.136, 0.114, 16.576], [1.763, 7.541, 16.842], [6.015, 10.034, 19.303], [10.312, 4.176, 15.058], [10.178, 4.367, 12.411], [5.652, 10.228, 13.385], [6.069, 5.573, 13.719], [1.356, 1.109, 16.565], [1.324, 0.434, 21.485], [3.236, 9.606, 16.274], [6.472, 0.396, 17.462], [8.407, 7.331, 20.613]]}, "run_times": ["melt and quench of 2 cells with the learned potential PET-MAD, 64 runs (180 atoms): 2,268 to 5,567 s each on 4 vCPUs (AMD EPYC, Intel Xeon).", "r²SCAN relaxation, 128 runs (180 atoms): 93 to 1,139 s each on 16 vCPUs (AMD EPYC, Intel Xeon).", "HSE06 single point, 4 runs (180 atoms): 490 to 1,133 s each on 16 vCPUs (AMD EPYC, Intel Xeon)."]}